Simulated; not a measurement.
{"formula": "RaHfF6", "space_group": "R-3m", "property": "spin–orbit splittings at the band edges", "method": {"name": "r²SCAN with spin–orbit coupling", "program": "dft", "known_error": "In our tests on 11 semiconductors with no atom heavier than tellurium, r²SCAN's split-off energies were typically 5% under the measured ones (in Carrier and Wei, arXiv:cond-mat/0403409), while its gaps are usually too narrow, and its spin splittings have had only one test against measurement (Sakano et al., arXiv:1205.3005)."}, "notes": ["The bands, and so the gap, were made self-consistent with spin–orbit coupling, with no atom moved.", "The crystal has an inversion, which with time reversal keeps every level twofold, so no band's spins are split.", "The remaining notes are on the crystal's structure and ground state.", "Nearly all the compounds of Ra from which the hull is built are copies of like elements' compounds, so a missing competing phase is likelier than usual.", "The gap of a halide in r²SCAN is typically 25 to 35% too narrow, by our tests."], "values": {"r²SCAN_gap_without_the_coupling_eV": 7.78, "r²SCAN_gap_with_the_coupling_eV": 7.78, "valence_top_at": "Γ", "conduction_bottom_at": "Γ", "valence_spin_splitting_meV": 0, "valence_spin_splitting_coefficient_α_eV_Å": 0, "conduction_spin_splitting_meV": 0, "conduction_spin_splitting_coefficient_α_eV_Å": 0}, "structure": {"cell": {"a": 7.674, "c": 7.644}, "sites": [["Ra", "3a", 0, 0, 0], ["Hf", "3b", 0, 0, 0.5], ["F", "18h", 0.1187, 0.8813, 0.6611]], "relaxed_in": "r²SCAN", "starting_structure": "a guess, made by putting other elements into another crystal's structure, with its cell estimated from like compounds, by learned potentials and a fit to DFT's volumes"}, "ground_state": {"method": "r²SCAN", "program": "dft", "energy_above_hull_meV_per_atom": 0, "magnetic_order": "none"}, "notes_on_the_results": {"notes": ["Without the coupling, neither edge is a threefold level that lies clear of the other bands, so no split-off energy is given."]}, "run_times": {"this_property": ["r²SCAN+SOC single point with band energies (8 atoms, 108 k-points, with a search for the band edges over many further k-points): 38 s on 16 vCPUs (Intel Xeon)."]}}